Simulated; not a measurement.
{"formula": "InPuSnCl6", "space_group": "P4_2nm", "property": "electric field gradients and quadrupole couplings", "method": {"name": "r²SCAN+U (U = 1 eV on Pu)", "program": "dft", "known_error": "In our tests on 74 crystals, none a known magnet or with a U, 83 quadrupole couplings lay typically 10% from the measured ones, but small ones can be far off, and in four salts with nearly degenerate d orbitals Fe's Mössbauer splittings were mostly 1.6 to 3 times too large."}, "notes": ["The gradients are for atoms at rest. Vzz is the tensor's principal value of largest size. A coupling is the size of eQVzz/h, for the isotope's tabulated quadrupole moment Q (Stone, IAEA, INDC(NDS)-0833, 2021). A site's number counts its element's sites in the structure's order.", "Spin–orbit coupling is left out, which can move the gradients at and beside In, Pu and Sn. In our tests it moved some heavy elements' by next to nothing, and Bi's in Bi₂Se₃ by over half.", "The gradients are those of the magnetic state, whose order, uneven filling of the orbitals or slight distortion can give a site a gradient or an asymmetry that the structure's symmetry forbids. Where it makes a site's atoms differ, the largest is given. An NQR line leaves out the hyperfine field of that order, which would split it.", "The remaining notes are on the crystal's structure and ground state.", "r²SCAN+U can choose the wrong magnetic order, or give one to a crystal that really has none."], "caution": "Some of these results are doubtful; see the notes after them.", "values": {"sites": {"In": {"Vzz_1e21_V_per_m2": 1.31, "asymmetry": 0.26, "isotope": "115In", "quadrupole_coupling_size_MHz": 24.4, "highest_NQR_line_MHz": 4.05}, "Pu": {"Vzz_1e21_V_per_m2": null}, "Sn": {"Vzz_1e21_V_per_m2": -2.07, "asymmetry": 0.58}, "Cl1": {"Vzz_1e21_V_per_m2": -5.73, "asymmetry": 0.55, "Vzz_axis": "at right angles to c", "isotope": "35Cl", "quadrupole_coupling_size_MHz": 11.3, "highest_NQR_line_MHz": 5.94}, "Cl2": {"Vzz_1e21_V_per_m2": 7.58, "asymmetry": 0.83, "Vzz_axis": "towards a neighbouring Sn", "isotope": "35Cl", "quadrupole_coupling_size_MHz": 15.0, "highest_NQR_line_MHz": 8.3}, "Cl3": {"Vzz_1e21_V_per_m2": 6.58, "asymmetry": 0.82, "Vzz_axis": "at 23° to its shortest bond (to Pu)", "isotope": "35Cl", "quadrupole_coupling_size_MHz": 13.0, "highest_NQR_line_MHz": 7.19}}}, "structure": {"cell": {"a": 6.809, "c": 13.117}, "sites": [["In", "2a", 0, 0, 0], ["Pu", "2a", 0, 0, 0.3339], ["Sn", "2a", 0, 0, 0.6684], ["Cl", "4c", 0.1794, 0.1794, 0.496], ["Cl", "4c", 0.2032, 0.2032, 0.1873], ["Cl", "4c", 0.2151, 0.2151, 0.8185]], "relaxed_in": "r²SCAN+U (U = 1 eV on Pu)", "starting_structure": "a calculated one from the Alexandria database"}, "ground_state": {"method": "r²SCAN+U", "program": "dft", "energy_above_hull_meV_per_atom": 82, "magnetic_order": "ferromagnetic", "kind_of_order_is_decided_in_this_method": false}, "notes_on_the_results": {"notes": ["In 10²¹ V/m², Vzz comes out as +4.47 (asymmetry 0.74) at Pu. That isn't given as a value, since the f shell may be partly filled, and this calculation can't be relied on for which of its orbitals are filled.", "By Löwdin's projections, Cl1's p orbital along the axis of Vzz holds 1.89 electrons, and the two across it 1.76 each on average; Cl2's p orbital along the axis of Vzz holds 1.71 electrons, and the two across it 1.85 each on average; Cl3's p orbital along the axis of Vzz holds 1.73 electrons, and the two across it 1.85 each on average. These counts move charge from anions to cations, so they compare only between sites with like neighbours, and to about 0.03 electron. In our tests an imbalance of under 0.2 electron followed the gradient poorly.", "Where the asymmetry is near 1, Vzz's sign and axis say little.", "The remaining notes are on the crystal's structure and ground state.", "The ground state's moments on plutonium are the spins alone, without the orbital moments that spin–orbit coupling brings. The real moments on plutonium, and their order, may be quite different, or they may vanish.", "The magnetic order is undecided, since the lowest states are too close to rank with confidence.", "The gap depends on the order: in r²SCAN+U and on the same k-points, another state, with opposed spins and no net moment, has a gap that is 0.10 eV wider.", "The electrons with a U may settle in several states, and this is the lowest that a search found in this cell."]}, "run_times": {"this_property": ["r²SCAN+U single point with electric field gradients (18 atoms, 64 k-points, spin-polarised): 78 s on 16 vCPUs (Intel Xeon).", "r²SCAN+U single point (18 atoms, 64 k-points, spin-polarised): 90 s on 16 vCPUs (Intel Xeon).", "Together these used 45 vCPU-minutes."]}}